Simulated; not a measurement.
{"material": "amorphous SiO₂/largely crystalline HfO₂ with an oxide layer of 50% Ca and 50% La, at 3.6×10¹⁴ cations/cm²", "family": "thinner and thicker dipole layers between amorphous silica and largely crystalline hafnia", "design": {"dopant": "Ca", "codopant": "La", "share": 50, "cations": 4}, "added_cations_1e14_per_cm2": {"Ca": 1.81, "La": 1.81}, "method": "Learned potentials made this structure. NEP89 quenched the two films, and PET-MAD relaxed them, and then, with every mass set to 25 u, melted the middle of the stack at 5000 K, held it at 3200 K for 4.5 ps, cooled it to 1400 K in 9 ps and then to 100 K, and relaxed it. r²SCAN at 500 eV (PAW, Γ point, dipole correction) then relaxed it for up to 12 steps, towards 0.12 eV/Å. Atoms tagged 0 stayed where the potentials put them, and those tagged 2 moved as one body. The undoped stacks' and crystalline oxides' values were calculated beforehand in the DFT code, with the same PAW files. A threshold shift is the vacuum step of a blank, which is the same stack with a layer of HfO₂, less this stack's. The blank's layer has as many cations as this one. What HSE06 adds to the blank is taken from a blank with eight. No cell was tested for whether bonds still join the silica to the hafnia.", "check_against_measurements": "At this dose the method failed its check. With La, Al and Y, mean shifts from the blank were 0.165 V off, where predicting no shift gives 0.166, though the three came out in the measured order. From the stack with no layer, which wasn't the check's zero, they were 0.05 V off. The measured values were interpolated or scaled from other doses, and the other elements and quantities are unchecked at this one. No measured shift was compared for Ca. Measured with La alone, in other stacks: −55 mV for each 10¹⁴/cm² (Suarez-Segovia et al., IEEE Electron Device Letters), and −0.35 V from a cap of unknown dose (Sato et al., VLSI Symposium 2008).", "limits": "There is no silicon channel, gate metal or fixed charge, and the layer was put at the interface by hand. The potentials have no explicit long-range electrostatics. PET-MAD's energies favour large dipoles more than r²SCAN's do, so it probably exaggerates differences between layers. The slab's free faces can set its gap. The melt's height is fixed by an assumed volume for each oxide, which the added thickness mostly repeats.", "note": "This is one small glass. Its step scatters from glass to glass by 0.6 to 1.2 V, depending on the layer, so only the mean of many is a prediction. A state's shares are as the DFT code divides it among the atoms, and another division would give other shares.", "zero_of_the_shifts": "The blank only adds HfO₂ to HfO₂, which should shift nothing, yet its vacuum step lies 0.21 ± 0.05 V from that of the stack with no layer, for an unknown cause. So the zero of these shifts is unsure by about that much, and those from the blank were mostly more negative than the measured ones.", "threshold_shift_of_all_cells_V": {"mean": -0.35, "standard_error": 0.078, "cells": 127, "mean_from_the_stack_with_no_layer": -0.136}, "r2SCAN": {"vacuum_step_hafnia_less_silica_eV": -2.797, "slab_gap_eV": 1.574, "highest_filled_state_shares": {"O": 0.94, "Si": 0.06, "Hf": 0.0, "La": 0.0, "Ca": 0.0}, "lowest_empty_state_shares": {"O": 0.4, "Si": 0.0, "Hf": 0.6, "La": 0.0, "Ca": 0.0}, "threshold_shift_V": 1.426, "largest_force_left_eV_per_angstrom": 0.085, "dopants": {"Ca": {"effective_coordination_number": 5.01, "oxygen_bond_angstrom": 2.32, "share_of_its_oxygens_on_Si": 0.64, "share_of_its_oxygens_on_Hf": 0.64}, "La": {"effective_coordination_number": 4.96, "oxygen_bond_angstrom": 2.416, "share_of_its_oxygens_on_Si": 0.64, "share_of_its_oxygens_on_Hf": 0.55}}, "Si_O_Si_bridges": 43, "oxygens_on_one_Si": 10, "O_O_bonds": 0}, "structure_from_the_learned_potentials": {"cell_angstrom": [10.5, 10.5, 28.0], "elements": "O O O O O O O O O Si O O Si Si O Si Si Si O O O O O O O Si O O O O O Si O O O O O O O O O O Si Si Si O Si O O O Si O O O Si Si O O Si Si Si O Si O Si Si O O Si O Si Si O Hf O O O O O O O Hf Hf O O O Hf Hf O Hf O O O Hf Hf O Hf O O O Hf O O O O O O Hf O O O O Hf O O Hf O Hf Hf O O O O Hf O Hf O O O O O Hf O Hf Hf O Hf Hf O Hf O Hf O O La O O Ca Ca La O O O", "tags": "100100010010101110101101110110001101111000110010000000101110111110110000222121121221112121122211111112121211212221111122122112111222221221222122111111111", "positions_angstrom": [[1.906, 2.431, 10.365], [7.977, 2.748, 7.014], [0.426, 9.484, 7.596], [4.305, 7.237, 14.018], [2.584, 2.646, 5.886], [4.185, 0.449, 6.347], [9.515, 9.741, 5.409], [1.554, 5.706, 10.025], [2.039, 4.202, 7.912], [7.746, 1.691, 8.209], [0.595, 1.544, 12.501], [6.371, 1.012, 7.752], [3.076, 1.74, 9.4], [0.568, 9.525, 5.97], [7.628, 5.604, 12.636], [5.42, 5.489, 9.684], [1.191, 5.6, 11.586], [9.56, 9.828, 8.384], [7.236, 9.06, 10.01], [1.297, 8.131, 5.472], [8.531, 6.53, 10.065], [4.334, 2.639, 9.182], [8.597, 4.931, 5.772], [8.587, 8.069, 12.058], [7.53, 2.161, 9.756], [1.78, 2.538, 11.943], [0.085, 3.268, 6.384], [6.415, 6.721, 16.023], [5.862, 7.03, 9.562], [8.351, 9.051, 7.628], [9.152, 0.88, 8.214], [5.559, 10.349, 7.005], [5.509, 4.533, 13.892], [10.241, 6.082, 12.109], [2.138, 6.81, 7.648], [3.418, 0.487, 10.464], [9.709, 9.082, 9.833], [6.724, 3.128, 12.193], [1.198, 4.079, 12.172], [9.245, 4.48, 8.356], [2.243, 1.184, 8.038], [7.773, 6.522, 7.723], [8.51, 8.155, 10.436], [2.719, 6.881, 13.866], [9.147, 3.828, 6.848], [1.614, 5.299, 5.589], [6.312, 4.688, 12.483], [8.038, 7.598, 5.386], [1.598, 0.23, 5.636], [6.657, 4.666, 8.983], [1.607, 3.85, 6.394], [4.051, 5.562, 8.906], [10.165, 6.702, 6.752], [6.602, 9.758, 5.865], [7.157, 1.84, 11.27], [1.216, 6.734, 6.313], [5.886, 0.865, 11.572], [2.7, 5.518, 14.826], [5.731, 8.61, 9.598], [2.69, 1.112, 6.469], [8.878, 6.64, 12.779], [2.299, 6.476, 12.364], [9.61, 1.598, 13.155], [4.842, 8.954, 10.903], [4.492, 10.408, 11.498], [8.066, 5.465, 8.904], [5.346, 5.133, 11.27], [8.482, 1.295, 12.033], [8.619, 6.443, 6.35], [5.19, 9.317, 8.237], [2.451, 5.576, 8.66], [8.099, 9.102, 6.016], [5.505, 3.951, 20.796], [4.036, 7.451, 22.184], [2.74, 2.204, 22.558], [6.391, 2.456, 18.962], [5.182, 9.201, 22.609], [9.36, 5.216, 18.45], [10.231, 7.325, 16.842], [8.035, 3.952, 20.606], [2.228, 10.397, 16.41], [6.622, 5.701, 21.087], [1.371, 2.204, 21.084], [5.198, 0.477, 15.762], [1.18, 6.01, 18.941], [9.077, 6.955, 14.356], [1.372, 9.203, 21.081], [2.75, 7.198, 18.462], [10.433, 2.201, 22.61], [5.985, 0.807, 17.571], [7.243, 2.09, 16.508], [2.741, 9.206, 22.556], [2.739, 5.707, 22.557], [4.035, 0.451, 22.186], [0.538, 3.9, 18.252], [9.247, 2.614, 18.424], [7.679, 3.893, 18.205], [7.649, 10.388, 18.07], [4.129, 10.397, 13.071], [9.447, 0.579, 14.42], [4.746, 5.714, 15.384], [2.785, 7.453, 20.599], [10.094, 9.2, 19.034], [5.18, 5.7, 22.609], [3.974, 7.266, 16.82], [7.99, 5.704, 22.563], [0.262, 3.433, 16.379], [9.148, 2.222, 15.917], [0.255, 3.953, 20.797], [7.901, 7.52, 17.822], [0.256, 7.453, 20.796], [10.434, 9.203, 22.609], [9.286, 7.452, 22.189], [4.096, 1.66, 18.205], [1.231, 1.99, 18.959], [8.458, 6.367, 16.158], [2.501, 4.074, 17.782], [2.473, 0.522, 18.251], [4.034, 3.95, 22.187], [8.036, 0.452, 20.604], [8.209, 4.424, 16.278], [7.992, 2.204, 22.564], [8.037, 7.451, 20.605], [4.237, 3.891, 18.562], [6.669, 5.512, 18.971], [6.623, 2.203, 21.089], [5.443, 9.101, 18.452], [9.499, 2.994, 14.003], [4.226, 5.976, 18.984], [2.785, 0.453, 20.6], [5.507, 0.453, 20.797], [9.288, 0.451, 22.188], [0.257, 0.452, 20.793], [1.371, 5.704, 21.083], [5.834, 7.234, 18.008], [5.182, 2.202, 22.614], [6.623, 9.202, 21.086], [9.312, 0.494, 18.753], [5.509, 7.452, 20.796], [9.285, 3.952, 22.19], [7.991, 9.205, 22.562], [9.649, 7.283, 18.784], [2.783, 3.953, 20.602], [10.433, 5.703, 22.611], [0.255, 9.339, 15.561], [5.087, 4.305, 16.841], [1.883, 8.127, 14.445], [1.354, 3.78, 14.504], [3.873, 9.248, 15.128], [5.035, 1.869, 13.973], [2.192, 9.097, 18.877], [10.045, 0.657, 16.902], [2.94, 2.513, 13.094]]}, "structure_after_r2SCAN": {"cell_angstrom": [10.5, 10.5, 28.0], "elements": "O O O O O O O O O Si O O Si Si O Si Si Si O O O O O O O Si O O O O O Si O O O O O O O O O O Si Si Si O Si O O O Si O O O Si Si O O Si Si Si O Si O Si Si O O Si O Si Si O Hf O O O O O O O Hf Hf O O O Hf Hf O Hf O O O Hf Hf O Hf O O O Hf O O O O O O Hf O O O O Hf O O Hf O Hf Hf O O O O Hf O Hf O O O O O Hf O Hf Hf O Hf Hf O Hf O Hf O O La O O Ca Ca La O O O", "tags": "100100010010101110101101110110001101111000110010000000101110111110110000222121121221112121122211111112121211212221111122122112111222221221222122111111111", "positions_angstrom": [[1.896, 2.485, 10.304], [7.977, 2.748, 7.014], [0.426, 9.484, 7.596], [4.301, 7.176, 13.945], [2.584, 2.646, 5.886], [4.185, 0.449, 6.347], [9.515, 9.741, 5.409], [1.505, 5.706, 9.986], [2.039, 4.202, 7.912], [7.746, 1.691, 8.209], [0.508, 1.475, 12.35], [6.371, 1.012, 7.752], [3.079, 1.762, 9.378], [0.568, 9.525, 5.97], [7.639, 5.584, 12.637], [5.422, 5.492, 9.672], [1.132, 5.57, 11.532], [9.56, 9.828, 8.384], [7.209, 9.087, 9.998], [1.297, 8.131, 5.472], [8.523, 6.538, 10.065], [4.361, 2.612, 9.217], [8.597, 4.931, 5.772], [8.51, 8.097, 12.031], [7.528, 2.178, 9.748], [1.67, 2.532, 11.864], [0.085, 3.268, 6.384], [6.369, 6.656, 15.943], [5.862, 7.033, 9.562], [8.351, 9.051, 7.628], [9.152, 0.88, 8.214], [5.559, 10.349, 7.005], [5.49, 4.511, 13.841], [10.24, 6.164, 12.092], [2.138, 6.81, 7.648], [3.317, 0.474, 10.434], [9.698, 9.083, 9.834], [6.722, 3.114, 12.166], [1.012, 4.045, 12.096], [9.245, 4.48, 8.356], [2.243, 1.184, 8.038], [7.773, 6.522, 7.723], [8.478, 8.172, 10.406], [2.721, 6.815, 13.792], [9.147, 3.828, 6.848], [1.614, 5.299, 5.589], [6.32, 4.672, 12.447], [8.038, 7.598, 5.386], [1.598, 0.23, 5.636], [6.657, 4.666, 8.983], [1.607, 3.85, 6.394], [4.051, 5.562, 8.906], [10.165, 6.702, 6.752], [6.602, 9.758, 5.865], [7.097, 1.818, 11.231], [1.216, 6.734, 6.313], [5.793, 0.89, 11.517], [2.666, 5.512, 14.831], [5.713, 8.609, 9.591], [2.69, 1.112, 6.469], [8.849, 6.676, 12.722], [2.322, 6.323, 12.32], [9.556, 1.509, 13.06], [4.802, 8.953, 10.882], [4.418, 10.412, 11.432], [8.066, 5.465, 8.904], [5.35, 5.147, 11.262], [8.378, 1.19, 12.004], [8.619, 6.443, 6.35], [5.19, 9.317, 8.237], [2.451, 5.576, 8.66], [8.099, 9.102, 6.016], [5.368, 3.791, 20.643], [3.898, 7.291, 22.03], [2.603, 2.044, 22.405], [6.3, 2.341, 18.818], [5.045, 9.041, 22.456], [9.27, 5.07, 18.359], [10.203, 7.188, 16.739], [7.898, 3.792, 20.453], [2.221, 10.298, 16.237], [6.485, 5.541, 20.934], [1.234, 2.044, 20.93], [5.18, 0.427, 15.653], [1.09, 5.844, 18.81], [9.062, 7.014, 14.295], [1.235, 9.043, 20.928], [2.66, 7.043, 18.318], [10.296, 2.041, 22.457], [5.988, 0.764, 17.419], [7.193, 2.094, 16.4], [2.604, 9.046, 22.403], [2.602, 5.547, 22.404], [3.898, 0.291, 22.033], [0.459, 3.77, 18.138], [9.161, 2.474, 18.25], [7.599, 3.779, 18.028], [7.674, 10.305, 17.723], [4.05, 10.415, 13.008], [9.43, 0.488, 14.336], [4.73, 5.662, 15.322], [2.648, 7.293, 20.446], [10.04, 9.061, 18.921], [5.043, 5.54, 22.455], [4.005, 7.282, 16.793], [7.853, 5.544, 22.409], [0.202, 3.325, 16.262], [9.133, 2.1, 15.826], [0.118, 3.793, 20.644], [7.859, 7.397, 17.71], [0.119, 7.293, 20.642], [10.297, 9.043, 22.456], [9.149, 7.292, 22.036], [4.012, 1.507, 18.075], [1.125, 1.86, 18.829], [8.395, 6.304, 16.027], [2.42, 3.922, 17.634], [2.374, 0.405, 18.075], [3.897, 3.79, 22.034], [7.898, 0.292, 20.451], [8.18, 4.376, 16.129], [7.855, 2.044, 22.41], [7.9, 7.291, 20.451], [4.152, 3.758, 18.42], [6.563, 5.369, 18.822], [6.486, 2.043, 20.935], [5.671, 8.973, 18.669], [9.437, 2.896, 13.922], [4.117, 5.819, 18.865], [2.648, 0.293, 20.447], [5.37, 0.293, 20.643], [9.151, 0.291, 22.034], [0.12, 0.292, 20.639], [1.234, 5.544, 20.93], [5.809, 7.15, 17.981], [5.045, 2.042, 22.46], [6.486, 9.042, 20.933], [9.254, 0.353, 18.605], [5.372, 7.292, 20.642], [9.148, 3.792, 22.037], [7.854, 9.045, 22.408], [9.577, 7.138, 18.659], [2.646, 3.793, 20.449], [10.296, 5.543, 22.458], [0.21, 9.209, 15.416], [5.016, 4.174, 16.708], [1.877, 8.075, 14.314], [1.26, 3.827, 14.418], [3.863, 9.218, 14.978], [4.927, 1.887, 13.866], [2.146, 8.956, 18.683], [10.124, 0.546, 16.814], [2.796, 2.545, 13.059]]}, "run_times": ["melt and quench of 2 cells with the learned potential PET-MAD, 64 runs (153 atoms): 2,078 to 5,791 s each on 4 vCPUs (AMD EPYC, Intel Xeon).", "r²SCAN relaxation, 127 runs (153 atoms): 92 to 796 s each on 16 vCPUs (AMD EPYC, Intel Xeon).", "HSE06 single point, 4 runs (153 atoms): 467 to 1,190 s each on 16 vCPUs (AMD EPYC, Intel Xeon)."]}